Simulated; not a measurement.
{"title": "Cl* + H* → HCl(g), at facing atoms of two dimer rows (Si–Cl and Ge–H) on Si(001)-2×1", "sort": "recombinative desorption", "process": "epitaxy on Si from the vapour, or its doping, pretreatment or contamination", "equation": "Cl* + H* → HCl(g)", "surface": "Si(001)-2×1: rows of dimers, eight to a cell. It is clean but for the reacting site. The site is facing atoms of two dimer rows (Si and Ge), of which the first bears Cl and the second H. In the equation, * marks a group on the surface.", "series": [{"series": "recombinative desorption, as the site changes (reaction: Cl* + H* → HCl(g); crystal: Si; face: (001)-2×1; cover of the other sites: none; site's atoms: Si and Ge)", "what_changes": "the site", "here": "at facing atoms of two dimer rows (Si–Cl and Ge–H)"}, {"series": "recombinative desorption, as the reaction changes (crystal: Si; face: (001)-2×1; cover of the other sites: none; site: facing atoms of two dimer rows; site's atoms: Si and Ge)", "what_changes": "the reaction", "here": "Cl* + H* → HCl(g), at facing atoms of two dimer rows (Si–Cl and Ge–H)"}, {"series": "recombinative desorption, as the site's atoms change (reaction: Cl* + H* → HCl(g); crystal: Si; face: (001)-2×1; cover of the other sites: none; site: facing atoms of two dimer rows)", "what_changes": "the site's atoms", "here": "at facing atoms of two dimer rows (Si–Cl and Ge–H)"}, {"series": "recombinative desorption, as the cover of the other sites changes (reaction: Cl* + H* → HCl(g); crystal: Si; face: (001)-2×1; at facing atoms of two dimer rows (Si–Cl and Ge–H))", "what_changes": "the cover of the other sites", "here": "none"}], "method": {"slab": "The slab has 7 atomic layers, and was built at the bulk's r²SCAN+rVV10 lattice constants. Its lowest two layers are held, as is the underside's ending of H. The top's reconstruction and cover were chosen, and weren't tested against others. For this record DFT relaxed all but the 64 held atoms of the slab's 146 (GeSi₁₁₁H₃₃Cl), in a periodic cell of 15.37 by 15.37 Å at 90° (2.36 nm²) that is 22.5 Å high.", "dft": "Plane-wave PAW DFT in our DFT code, with a cutoff of 510 eV (around which the plane waves fade out), the single k-point (0.25, 0.25), Gaussian smearing of 0.02 eV and a dipole correction. Each gas is one molecule in a box, at the same cutoff. Structures were converged on r²SCAN+rVV10's own forces, to 0.03 eV/Å unless a doubt says otherwise, by our optimiser, in which a learned potential only chooses the next point. Each energy is then a single point with a search for lower electronic states, magnetic ones included. The values in HSE06-D3(BJ), rev-vdW-DF2 and RPBE are such single points on r²SCAN+rVV10's structures, and not those methods' own minima or saddles. RPBE has no dispersion term, so can put a state that dispersion binds, as it does a large adsorbed molecule, far too high.", "search": "Paths were searched with the potential PET-MAD (PET-MAD-S 1.6, learned from r²SCAN without spin), with D3(BJ) added. From 1 choice of reacting atoms it relaxed 95 poses with the bonds half made, tried to climb from 1 of them to saddles, and drove the bonds from 10 other starts, and found 10 paths, repeats included. One of the lowest paths was then tried in DFT. Each saddle has a negative curvature in DFT, and was followed down on both sides. A lower path, or another reaction altogether, may exist.", "zero_point_terms": "They are harmonic, from the vibrations of 10 atoms at and around the reacting bonds, with all the others held. Each is for r²SCAN+rVV10's own states, and needn't suit a method whose value is between others."}, "known_errors": ["This sort of step missed our check against measurements. Against 6 measured barriers to the desorption of H₂ from Si, Ge and diamond, and of HCl and HBr from Ge, with zero-point terms added and the lowest of our mechanisms for each, r²SCAN+rVV10 was off by 0.33 eV on average (15% of their mean size), and too high in 4. On the same structures the error was 0.34 eV (15%) in HSE06-D3(BJ), 0.43 eV (19%) in rev-vdW-DF2, 0.49 eV (21%) in RPBE. Of 8 differences over 0.3 eV between those cases, r²SCAN+rVV10 had the right sign in 8, and was off by 0.63 eV (39%) on average. Most of the references rest on desorption peaks with an assumed prefactor, and are uncertain by about 15%. The largest misses, on diamond, are each for one mechanism. ", "In 94 random steps of this kind, a second search with two to four times the tries found a path more than 0.1 eV lower, or one with no barrier, in 6, where barriers averaged 1.0 eV. Six slower ones hadn't ended, and neither search can find a mechanism that wasn't among its routes.", "On our structures, mostly of non-metals, VASP's single points repeated 133 of r²SCAN+rVV10's barriers to 0.008 eV on average (1% of their mean size), and 159 reaction energies to 0.012 eV (1%). A finer k-mesh moved such values by under 0.01 eV on average (under 1%), and by 0.17 eV at most.", "Energies are electronic ones, extrapolated to no smearing, with no zero-point, thermal or entropy terms and no spin–orbit coupling. They hold for this slab and coverage, and the slab's size wasn't varied for this case."], "doubts": ["Some of these results are doubtful; see the notes after them."], "reacting_bonds": {"site_and_mechanism": "the two groups join and leave", "bonds_to_form": ["Cl146–H145"], "bonds_to_break": ["Ge10–H145"], "bonds_free_to_break_or_stay": ["Si11–Cl146"]}, "outcome": "One saddle was found on the path. The path's largest rise is from the surface before the step to the products apart.", "values": [{"quantity": "barrier", "definition": "The energy of the saddle less that of the surface before the step. The path itself starts 0.30 eV above the latter, and no barrier between those two was calculated.", "eV": {"r²SCAN+rVV10": 1.97, "HSE06-D3(BJ)": 1.9, "rev-vdW-DF2": 1.48, "RPBE": 1.57}, "agreement": "The slab's 3 methods with dispersion span 0.49 eV, or 25% of r²SCAN+rVV10's value.", "zero_point_term_to_add_eV": {"r²SCAN+rVV10": -0.11}}, {"quantity": "reverse barrier", "definition": "The energy of the saddle less that of the path's end.", "eV": {"r²SCAN+rVV10": 0.07, "HSE06-D3(BJ)": 0.14, "rev-vdW-DF2": 0.07, "RPBE": 0.15}, "agreement": "The slab's 3 methods with dispersion span 0.07 eV.", "zero_point_term_to_add_eV": {"r²SCAN+rVV10": -0.07}}, {"quantity": "largest rise", "definition": "Each method's own largest rise from one state to a later one, between the reactants and the products, among the states that it calculated. In r²SCAN+rVV10 it's from the surface before the step to the products apart.", "eV": {"r²SCAN+rVV10": 2.29, "HSE06-D3(BJ)": 2.17, "rev-vdW-DF2": 1.77, "RPBE": 1.57}, "agreement": "The slab's 3 methods with dispersion span 0.52 eV, or 23% of r²SCAN+rVV10's value.", "zero_point_term_to_add_eV": {"r²SCAN+rVV10": -0.07}}, {"quantity": "reaction energy", "definition": "The energy of the products apart less that of the surface before the step. It's negative where the step releases energy. The surface after is the lowest of 3 relaxed forms.", "eV": {"r²SCAN+rVV10": 2.29, "HSE06-D3(BJ)": 2.17, "rev-vdW-DF2": 1.77, "RPBE": 1.43}, "agreement": "The slab's 3 methods with dispersion agree on the sign, and span 0.52 eV, or 23% of r²SCAN+rVV10's value. RPBE, without dispersion, has the same sign as r²SCAN+rVV10.", "zero_point_term_to_add_eV": {"r²SCAN+rVV10": -0.07}}, {"quantity": "reaction energy before anything leaves", "definition": "The energy of the path's end less that of the surface before the step.", "eV": {"r²SCAN+rVV10": 1.91, "HSE06-D3(BJ)": 1.76, "rev-vdW-DF2": 1.41, "RPBE": 1.43}, "agreement": "The slab's 3 methods with dispersion agree on the sign, and span 0.50 eV, or 26% of r²SCAN+rVV10's value. RPBE, without dispersion, has the same sign as r²SCAN+rVV10.", "zero_point_term_to_add_eV": {"r²SCAN+rVV10": -0.04}}, {"quantity": "desorption energy of what leaves", "definition": "The energy of the products apart less that of the path's end. It includes the surface's relaxation afterwards, and no barrier to it was searched for.", "eV": {"r²SCAN+rVV10": 0.39, "HSE06-D3(BJ)": 0.41, "rev-vdW-DF2": 0.37, "RPBE": 0.0}, "agreement": "The slab's 3 methods with dispersion agree on the sign, and span 0.04 eV, or 10% of r²SCAN+rVV10's value.", "zero_point_term_to_add_eV": {"r²SCAN+rVV10": -0.04}}], "rate_constants": {"about": "log₁₀ of rates in s⁻¹ over one saddle at one site, by harmonic transition-state theory. Each takes its method's energies, and r²SCAN+rVV10's quantum vibrations of the atoms that the zero-point terms cover, with those under 50 cm⁻¹ raised to that. The spread is that of the methods with dispersion. It isn't the whole error, since tunnelling, other paths, anharmonic motion and the other atoms' entropy are left out. None is given where a barrier is too low for the theory, or from a molecule that the method binds by under 3kT. They haven't been checked against measurements, and aren't rates of growth or etching.", "tables": [{"of": "From the surface before the step over the saddle. The products lie above this saddle, so the whole step can be far slower.", "rates": [{"celsius": 400, "log10_per_second": {"r²SCAN+rVV10": -0.9, "HSE06-D3(BJ)": -0.3, "rev-vdW-DF2": 2.8, "RPBE": 2.1}, "spread_in_decades": 3.7}, {"celsius": 600, "log10_per_second": {"r²SCAN+rVV10": 2.4, "HSE06-D3(BJ)": 2.8, "rev-vdW-DF2": 5.2, "RPBE": 4.7}, "spread_in_decades": 2.8}, {"celsius": 800, "log10_per_second": {"r²SCAN+rVV10": 4.5, "HSE06-D3(BJ)": 4.8, "rev-vdW-DF2": 6.8, "RPBE": 6.3}, "spread_in_decades": 2.3}, {"celsius": 1000, "log10_per_second": {"r²SCAN+rVV10": 5.9, "HSE06-D3(BJ)": 6.2, "rev-vdW-DF2": 7.8, "RPBE": 7.5}, "spread_in_decades": 1.9}]}, {"of": "Backwards from the path's end over the saddle. The molecule can desorb instead, so this doesn't rank gases by how readily they react.", "rates": [{"celsius": 400, "log10_per_second": {"r²SCAN+rVV10": null, "HSE06-D3(BJ)": 11.3, "rev-vdW-DF2": null, "RPBE": null}}, {"celsius": 600, "log10_per_second": {"r²SCAN+rVV10": null, "HSE06-D3(BJ)": 11.4, "rev-vdW-DF2": null, "RPBE": null}}, {"celsius": 800, "log10_per_second": {"r²SCAN+rVV10": null, "HSE06-D3(BJ)": 11.5, "rev-vdW-DF2": null, "RPBE": null}}, {"celsius": 1000, "log10_per_second": {"r²SCAN+rVV10": null, "HSE06-D3(BJ)": 11.5, "rev-vdW-DF2": null, "RPBE": null}}]}]}, "notes": ["HSE06-D3(BJ)'s values are less sure, since the program warned of the surface before the step, the saddle, the path's end and the surface after the step (dispersion reference change)."], "states": {"about": "All of these are r²SCAN+rVV10's, unless a key names another method. An atom's number is its place in the cell, and a bonded neighbour is any atom within about 1.3 times the sum of the covalent radii, which at a saddle can be a mere contact. Energies count from the surface before the step, with any arriving gas far away. An imaginary wavenumber is from DFT's curvature along a direction that the optimiser's model gave, so its size is a lower limit. Stiff vibrations are the harmonic ones above 1300 cm⁻¹, of the atoms around the reacting bonds alone. Bader's charges are left out where their basins were doubtful, and on a slab with covalent bonds between like atoms, where their signs can mislead. Löwdin's are on another scale, and are too positive by the electrons that their orbitals miss, as their mean shows. Atoms' moments are Hirshfeld's. A slab's gap and edges are those of the whole thin slab at its k-points, surface states and underside included, so they aren't the material's own. Those points omit Γ, so they can overstate even the slab's gap, and serve only to compare states. Where a molecule has no bound empty level, its LUMO is a state of its box. The dipole is the whole cell's, and is positive where its positive end is on top.", "in_order": [{"state": "the surface before the step", "is": "a minimum", "energy_eV": 0.0, "lengths_Å": {"Cl146–H145": 3.94, "Ge10–H145": 1.53, "Si11–Cl146": 2.08}, "stiff_vibrations_per_cm": [2085], "bonded_neighbours_Å": {"Ge10": "H145 1.53, Si26 2.40, Si22 2.40, Si9 2.43", "Si11": "Cl146 2.08, Si23 2.36, Si27 2.36, Si12 2.41", "H145": "Ge10 1.53", "Cl146": "Si11 2.08"}, "loewdin_charges_e": {"Ge10": 0.07, "Si11": 0.38, "H145": 0.0, "Cl146": -0.23, "mean of all atoms": 0.04}, "moments_muB": {"cell": 0.0, "Si9": 0.58, "Si12": -0.57}, "gap_eV": {"r²SCAN+rVV10": 0.6, "HSE06-D3(BJ)": 0.94}, "band_edges_from_the_vacuum_eV": {"r²SCAN+rVV10": {"highest_filled": -5.27, "lowest_empty": -4.66}, "HSE06-D3(BJ)": {"highest_filled": -5.42, "lowest_empty": -4.48}}, "dipole_e_Å": -0.34}, {"state": "the path's start", "is": "a minimum", "energy_eV": 0.3, "lengths_Å": {"Cl146–H145": 3.97, "Ge10–H145": 1.53, "Si11–Cl146": 2.1}}, {"state": "the saddle", "is": "a saddle", "energy_eV": 1.97, "lengths_Å": {"Cl146–H145": 1.46, "Ge10–H145": 2.08, "Si11–Cl146": 2.51}, "angles_deg": {"Ge10–H145–Cl146": 174, "Si11–Cl146–H145": 114}, "imaginary_wavenumber_per_cm": 262, "bonded_neighbours_Å": {"Ge10": "Si22 2.43, Si26 2.44, Si9 2.48", "Si11": "Si27 2.34, Si23 2.34, Si12 2.47, Cl146 2.51", "H145": "Cl146 1.46", "Cl146": "H145 1.46, Si11 2.51"}, "loewdin_charges_e": {"Ge10": -0.19, "Si11": 0.28, "H145": 0.18, "Cl146": -0.09, "mean of all atoms": 0.04}, "gap_eV": {"r²SCAN+rVV10": 0.51, "HSE06-D3(BJ)": 0.88}, "dipole_e_Å": -0.27}, {"state": "the path's end", "is": "a minimum", "energy_eV": 1.91, "lengths_Å": {"Cl146–H145": 1.31, "Ge10–H145": 2.74, "Si11–Cl146": 2.73}, "stiff_vibrations_per_cm": [2544], "bonded_neighbours_Å": {"Ge10": "Si9 2.45, Si22 2.46, Si26 2.46", "Si11": "Si23 2.34, Si27 2.34, Si12 2.39", "H145": "Cl146 1.31", "Cl146": "H145 1.31"}, "loewdin_charges_e": {"Ge10": -0.24, "Si11": 0.26, "H145": 0.26, "Cl146": -0.04, "mean of all atoms": 0.04}, "gap_eV": {"r²SCAN+rVV10": 0.59, "HSE06-D3(BJ)": 0.97}, "dipole_e_Å": -0.21}, {"state": "the surface after the step", "is": "a minimum", "bonded_neighbours_Å": {"Ge10": "Si9 2.45, Si22 2.47, Si26 2.47", "Si11": "Si23 2.33, Si27 2.33, Si12 2.34"}, "loewdin_charges_e": {"Ge10": -0.16, "Si11": 0.24, "mean of all atoms": 0.04}, "gap_eV": {"r²SCAN+rVV10": 0.59, "HSE06-D3(BJ)": 0.97}, "band_edges_from_the_vacuum_eV": {"r²SCAN+rVV10": {"highest_filled": -5.33, "lowest_empty": -4.74}, "HSE06-D3(BJ)": {"highest_filled": -5.49, "lowest_empty": -4.53}}, "dipole_e_Å": -0.3}, {"state": "the leaving gas", "is": "a molecule of HCl", "lengths_Å": {"Cl146–H145": 1.28}, "stiff_vibrations_per_cm": [2972], "bonded_neighbours_Å": {"H145": "Cl146 1.28", "Cl146": "H145 1.28"}, "loewdin_charges_e": {"H145": 0.28, "Cl146": -0.19, "mean of all atoms": 0.05}, "homo_lumo_gap_eV": {"r²SCAN+rVV10": 7.77, "HSE06-D3(BJ)": 8.29}}]}, "structures": {"about": "Positions in Å of the reacting groups and the atoms that hold them, with the vacuum along +z. The slab is periodic in its plane, so two bonded atoms may be printed a cell apart. The minima and saddles are r²SCAN+rVV10's.", "the path's start": "Si9 0.76 7.69 14.57; Ge10 3.14 7.69 15.01; Si11 8.46 7.69 14.98; Si12 10.89 7.69 15.33; Si22 3.80 5.77 13.74; Si23 7.84 5.72 13.81; Si26 3.80 9.61 13.74; Si27 7.84 9.65 13.81; H145 3.51 7.69 16.49; Cl146 7.47 7.69 16.82", "the saddle": "Si9 1.02 7.69 14.65; Ge10 3.43 7.69 15.27; Si11 8.39 7.69 14.73; Si12 10.77 7.69 15.39; Si22 3.78 5.83 13.73; Si23 7.79 5.66 13.74; Si26 3.78 9.55 13.73; Si27 7.79 9.72 13.74; H145 5.32 7.69 16.12; Cl146 6.71 7.69 16.59", "the path's end": "Si9 0.98 7.69 14.60; Ge10 3.31 7.69 15.37; Si11 8.57 7.69 14.63; Si12 10.86 7.69 15.32; Si22 3.76 5.86 13.78; Si23 7.80 5.66 13.76; Si26 3.76 9.52 13.78; Si27 7.80 9.71 13.76; H145 5.86 7.69 16.39; Cl146 7.06 7.69 16.91"}, "notes_on_the_results": {"doubts": ["A further relaxation, which began with an unpaired electron on each lone dangling bond, lowered the surface before the step by 0.30 eV in r²SCAN+rVV10, and the values use that form. The way to it wasn't calculated, and any other state with two such bonds may be too high by about as much."]}, "run_times": ["relaxations with the learned potential PET-MAD and D3(BJ) (146 atoms): 49 s on 8 vCPUs (Intel Xeon).", "r²SCAN+rVV10 relaxation in our DFT code, with the learned potential PET-MAD choosing the steps, 10 runs (144 to 148 atoms): 63 to 738 s each on 16 vCPUs (AMD EPYC, Intel Xeon).", "r²SCAN+rVV10 single point in our DFT code, with a search for lower electronic states, 12 runs (144 to 146 atoms): 153 to 503 s each on 16 vCPUs (AMD EPYC, Intel Xeon).", "search for the step's paths with the learned potential PET-MAD and D3(BJ) (146 atoms): 1,014 s on 16 vCPUs (AMD EPYC).", "r²SCAN+rVV10 search for saddles and their ends in our DFT code, with the learned potential PET-MAD choosing the steps (146 atoms): 1,093 s on 16 vCPUs (AMD EPYC).", "r²SCAN+rVV10 relaxation of a molecule in our DFT code, with the learned potential PET-MAD choosing the steps (2 atoms): 21 s on 8 vCPUs (AMD EPYC).", "r²SCAN+rVV10 single point of a molecule in our DFT code, with a search for lower electronic states (2 atoms): 26 s on 8 vCPUs (AMD EPYC).", "rev-vdW-DF2 single point of a molecule in our DFT code, with a search for lower electronic states (2 atoms): 29 s on 8 vCPUs (Intel Xeon).", "RPBE single point of a molecule in our DFT code, with a search for lower electronic states (2 atoms): 20 s on 8 vCPUs (Intel Xeon).", "HSE06-D3(BJ) single point of a molecule in our DFT code, with a search for lower electronic states (2 atoms): 20 s on 8 vCPUs (AMD EPYC).", "rev-vdW-DF2 single point in our DFT code, with a search for lower electronic states (146 atoms): 277 s on 16 vCPUs (Intel Xeon).", "RPBE single point in our DFT code, with a search for lower electronic states (146 atoms): 292 s on 16 vCPUs (Intel Xeon).", "HSE06-D3(BJ) single point in our DFT code, with a search for lower electronic states (146 atoms): 1,217 s on 16 vCPUs (Intel Xeon).", "rev-vdW-DF2 single points on 3 structures in our DFT code, with a search for lower electronic states (146 atoms): 226 s on 16 vCPUs (AMD EPYC).", "RPBE single points on 3 structures in our DFT code, with a search for lower electronic states (146 atoms): 713 s on 16 vCPUs (Intel Xeon).", "HSE06-D3(BJ) single points on 3 structures in our DFT code, with a search for lower electronic states (146 atoms): 69 s on one H200.", "r²SCAN+rVV10 force constants by finite differences in our DFT code, 4 runs (144 to 146 atoms): 578 to 2,075 s each on 16 vCPUs (AMD EPYC).", "r²SCAN+rVV10 force constants by finite differences in our DFT code (2 atoms): 42 s on 8 vCPUs (AMD EPYC)."]}